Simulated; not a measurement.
{"series": "Knocking Zr, kicked with any ligands of its own, off bare monoclinic ZrO₂(-111), along the normal, after a modification (7 in the cell, or 5.3 per nm²)", "what_changes": "the modifier, and with it the site", "about": "These values are gathered from the members' own records, and the series may have further members that aren't given here. A pair of members is compared in the methods that have both. The methods disagree on it if two put it in opposite orders, each by more than any stated margin, and it's otherwise too close to tell if one is within that margin. Signs are counted likewise. A percentage is null where the mean size is within the margin. Agreement between methods doesn't show that they're right.", "quantities": [{"quantity": "the least kick that takes it off, in eV", "methods_and_checks": ["Molecular dynamics in r²SCAN in VASP, on few k-points, with each threshold found to within 3%. Where surfaces are compared, each has one site, chosen for its few bonds to the host, and beside a foreign atom if any is. It needn't be the easiest site. A group's atoms all get the same velocity, and the threshold for a recoil of just one of them could be quite different. A sample was searched again in other functionals. Three thresholds in r²SCAN were checked against electron-beam damage. A threshold's largest part is the energy to free an atom, which was checked by 24 elements' cohesive energies, without zero-point or spin–orbit terms. In r²SCAN those are a mean of 0.36 eV (6%) off, and the differences between elements 0.51 eV (25%), of which 94% have the right sign. The three thresholds meet the marks that were set beforehand, and those differences miss theirs, of 20%. Neither check has a surface of this sort, so it's unchecked."], "members": [{"member": "O replaced by 2 Br: ZrBr₂ from atom 92, with 4 bonds to Br and O", "note": "ZrBr₃O leaves. Its own record lists doubts.", "r²SCAN": 11.8}, {"member": "O replaced by 2 Cl: ZrCl₃ from atom 95, with 3 bonds to Cl", "note": "ZrCl₄ leaves. Its own record lists doubts.", "r²SCAN": 2.0}, {"member": "O replaced by 2 F: ZrF from atom 97, with 7 bonds to F and O", "note": "ZrF₃O leaves. After a weaker kick it comes back while moving fast sideways, and might then bounce off. Its own record lists doubts.", "r²SCAN": 19.8}]}, {"quantity": "the frozen removal energy, in eV", "methods_and_checks": ["In VASP, on few k-points. The energy to take the kicked atoms far away with every atom frozen, theirs and the slab's, as single points on the r²SCAN structure. The slab and the free atoms are each neutral, and each the lowest that a few starting spins led to. The other methods start from r²SCAN's electronic states, and only rVV10 has long-range dispersion. Nothing relaxes, so it's more than a desorption energy. It can't be measured."], "members": [{"member": "O replaced by 2 Br: ZrBr₂ from atom 92, with 4 bonds to Br and O", "note": "Its own record lists doubts.", "r²SCAN": 10.91, "r²SCAN+rVV10": 11.38, "PBEsol": 11.05, "RPBE": 9.38, "HSE06": 10.82}, {"member": "O replaced by 2 Cl: ZrCl₃ from atom 95, with 3 bonds to Cl", "note": "Its own record lists doubts.", "r²SCAN": 6.03, "r²SCAN+rVV10": 6.36, "PBEsol": 5.94, "RPBE": 4.97, "HSE06": 6.03}, {"member": "O replaced by 2 F: ZrF from atom 97, with 7 bonds to F and O", "note": "Its own record lists doubts.", "r²SCAN": 20.46, "r²SCAN+rVV10": 20.81, "PBEsol": 20.12, "RPBE": 18.12, "HSE06": 20.59}], "agreement": {"margin": 0.1, "all methods": {"on_each_member's_sign": {"agree": 3, "disagree": 0}, "on_each_pair's_order": {"agree": 3, "disagree": 0}}, "r²SCAN+rVV10 against r²SCAN": {"on_each_member's_sign": {"agree": 3, "disagree": 0}, "on_each_pair's_order": {"agree": 3, "disagree": 0}, "mean_difference": 0.383, "mean_absolute_difference_as_percent_of_the_mean_size": 3.1, "mean_absolute_difference_in_changes_between_members_as_percent_of_their_mean_size": 1.0}, "PBEsol against r²SCAN": {"on_each_member's_sign": {"agree": 3, "disagree": 0}, "on_each_pair's_order": {"agree": 3, "disagree": 0}, "mean_difference": -0.0967, "mean_absolute_difference_as_percent_of_the_mean_size": 1.5, "mean_absolute_difference_in_changes_between_members_as_percent_of_their_mean_size": 3.3}, "RPBE against r²SCAN": {"on_each_member's_sign": {"agree": 3, "disagree": 0}, "on_each_pair's_order": {"agree": 3, "disagree": 0}, "mean_difference": -1.64, "mean_absolute_difference_as_percent_of_the_mean_size": 13.2, "mean_absolute_difference_in_changes_between_members_as_percent_of_their_mean_size": 8.9}, "HSE06 against r²SCAN": {"on_each_member's_sign": {"agree": 3, "disagree": 0}, "on_each_pair's_order": {"agree": 3, "disagree": 0}, "mean_difference": 0.0133, "mean_absolute_difference_as_percent_of_the_mean_size": 0.6, "mean_absolute_difference_in_changes_between_members_as_percent_of_their_mean_size": 1.5}}}]}